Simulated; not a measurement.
{"material": "amorphous B₁O₁.₀₉N₀.₂₇ on GaN", "family": "amorphous insulators on GaN and silicon carbide", "design": {"channel": "GaN", "host": "B", "guest": null, "share": 0.2, "nitrogen": 0.2}, "what": "one periodic stack of amorphous B₁O₁.₀₉N₀.₂₇ and GaN(0001), with two interfaces", "formula": "Ga120B60H18N138O72", "method": "Quenched from the melt with the learned potential PET-MAD, and partly relaxed in r²SCAN with the channel's inner planes held. The barriers use this stack's line-up, HSE06 edges for the channel, and dielectric-dependent PBE0 edges for the vibrating glass. The channel is two mirrored halves, whose backs are capped with hydrogen and face each other across a gap.", "check_against_measurements": {"summary": "Barriers for holes were compared with 18 photoemission values from three groups, mostly of simple oxides on GaN. A change of insulator within one group's values was 0.63 eV off, against 1.03 eV for predicting no change, but among the metal oxides alone it was hardly better than predicting no change. Barriers for electrons failed the same check (1.6 eV off, no better than no change), and oxynitrides, the interface's own dipole and the other properties are unchecked.", "properties": {"barrier for holes": {"bar": "missed, with an error in a change of 0.63 eV, where 0.5 was allowed and predicting no change gives 1.03", "least_change_taken_as_resolved": "0.65 eV"}}, "failed": {"barrier for electrons": "an error in a change of 1.63 eV, against a bar of 0.50 and 1.60 for predicting no change"}}, "known_limit": "Against 12 measured cases on GaN and SiC, ten of this method's conduction edges were within about 0.8 eV, as often high as low. MgO's was about 3 eV too low, and that of an oxide of Al and Ti 1.5 eV too high. So a change in the barrier for electrons between insulators was no better than predicting none.", "caveats": ["By our own rule, a cell is partly crystallised if its cations' strongest Bragg peak is over half a perfect crystal's. Glassy ones have 0.15 to 0.4 of it, and some lie between.", "The hybrid's gaps of these glasses can miss those of real films by about 2 eV either way. Silica's is 9.9 eV against a measured 8.9 (Afanas'ev and Stesmans, 2000), and MgO's barriers on GaN are 2.3 eV for holes and 0.1 for electrons, against a measured 1.2 and 2.8 (Supardan and colleagues, 2019)."], "quench_ps": 13.8, "partly_crystallised": false, "strongest_bragg_peak_of_the_cations": 0.148, "barriers_ev": {"electrons": 3.732, "holes": 1.482}, "r2scan_gap_at_one_k_point_ev": 1.834, "largest_force_left_ev_angstrom": 0.316, "structure_from_learned_potential": {"lattice_angstrom": [[9.567, 5.524, 0.0], [-9.567, 5.524, 0.0], [0.0, 0.0, 48.236]], "sites_fractional": [["Ga", 0.9973, 0.5005, 0.5819], ["Ga", 0.1642, 0.8306, 0.578], ["Ga", 0.0016, 0.998, 0.5838], ["Ga", 0.1778, 0.3558, 0.5843], ["Ga", 0.3201, 0.6455, 0.5836], ["Ga", 0.3357, 0.1742, 0.5758], ["Ga", 0.5052, 0.5116, 0.5833], ["Ga", 0.6613, 0.8306, 0.5816], ["Ga", 0.4929, 0.9942, 0.5798], ["Ga", 0.6695, 0.3349, 0.579], ["Ga", 0.8313, 0.6657, 0.5815], ["Ga", 0.8304, 0.1701, 0.581], ["N", 0.1653, 0.6649, 0.5683], ["N", 0.3298, 0.0037, 0.5668], ["N", 0.1658, 0.1748, 0.5712], ["N", 0.3437, 0.5006, 0.5656], ["N", 0.4888, 0.8242, 0.5693], ["N", 0.5026, 0.3409, 0.5687], ["N", 0.6698, 0.6712, 0.5675], ["N", 0.8335, 0.0012, 0.5708], ["N", 0.6615, 0.1608, 0.5673], ["N", 0.833, 0.5017, 0.5669], ["N", 0.9983, 0.8327, 0.5679], ["N", 0.9997, 0.3331, 0.5693], ["Ga", 0.1671, 0.6653, 0.5277], ["Ga", 0.3333, 0.9999, 0.5263], ["Ga", 0.1647, 0.1684, 0.5283], ["Ga", 0.3351, 0.5003, 0.527], ["Ga", 0.4978, 0.8304, 0.5283], ["Ga", 0.5017, 0.337, 0.5274], ["Ga", 0.6665, 0.6666, 0.5278], ["Ga", 0.833, 0.9997, 0.5287], ["Ga", 0.6664, 0.1658, 0.5271], ["Ga", 0.8342, 0.5012, 0.5273], ["Ga", 0.9985, 0.8326, 0.5276], ["Ga", 0.0004, 0.3336, 0.5284], ["N", 0.0, 0.5, 0.5146], ["N", 0.1667, 0.8333, 0.5146], ["N", 0.0, 0.0, 0.5146], ["N", 0.1667, 0.3333, 0.5146], ["N", 0.3333, 0.6667, 0.5146], ["N", 0.3333, 0.1667, 0.5146], ["N", 0.5, 0.5, 0.5146], ["N", 0.6667, 0.8333, 0.5146], ["N", 0.5, 0.0, 0.5146], ["N", 0.6667, 0.3333, 0.5146], ["N", 0.8333, 0.6667, 0.5146], ["N", 0.8333, 0.1667, 0.5146], ["Ga", 0.0, 0.5, 0.474], ["Ga", 0.1667, 0.8333, 0.474], ["Ga", 0.0, 0.0, 0.474], ["Ga", 0.1667, 0.3333, 0.474], ["Ga", 0.3333, 0.6667, 0.474], ["Ga", 0.3333, 0.1667, 0.474], ["Ga", 0.5, 0.5, 0.474], ["Ga", 0.6667, 0.8333, 0.474], ["Ga", 0.5, 0.0, 0.474], ["Ga", 0.6667, 0.3333, 0.474], ["Ga", 0.8333, 0.6667, 0.474], ["Ga", 0.8333, 0.1667, 0.474], ["N", 0.1667, 0.6667, 0.4607], ["N", 0.3333, 1.0, 0.4607], ["N", 0.1667, 0.1667, 0.4607], ["N", 0.3333, 0.5, 0.4607], ["N", 0.5, 0.8333, 0.4607], ["N", 0.5, 0.3333, 0.4607], ["N", 0.6667, 0.6667, 0.4607], ["N", 0.8333, 1.0, 0.4607], ["N", 0.6667, 0.1667, 0.4607], ["N", 0.8333, 0.5, 0.4607], ["N", 0.0, 0.8333, 0.4607], ["N", 1.0, 0.3333, 0.4607], ["Ga", 0.1667, 0.6667, 0.4201], ["Ga", 0.3333, 1.0, 0.4201], ["Ga", 0.1667, 0.1667, 0.4201], ["Ga", 0.3333, 0.5, 0.4201], ["Ga", 0.5, 0.8333, 0.4201], ["Ga", 0.5, 0.3333, 0.4201], ["Ga", 0.6667, 0.6667, 0.4201], ["Ga", 0.8333, 1.0, 0.4201], ["Ga", 0.6667, 0.1667, 0.4201], ["Ga", 0.8333, 0.5, 0.4201], ["Ga", 0.0, 0.8333, 0.4201], ["Ga", 1.0, 0.3333, 0.4201], ["N", 0.0, 0.5, 0.4069], ["N", 0.1667, 0.8333, 0.4069], ["N", 0.0, 0.0, 0.4069], ["N", 0.1667, 0.3333, 0.4069], ["N", 0.3333, 0.6667, 0.4069], ["N", 0.3333, 0.1667, 0.4069], ["N", 0.5, 0.5, 0.4069], ["N", 0.6667, 0.8333, 0.4069], ["N", 0.5, 0.0, 0.4069], ["N", 0.6667, 0.3333, 0.4069], ["N", 0.8333, 0.6667, 0.4069], ["N", 0.8333, 0.1667, 0.4069], ["Ga", 0.0, 0.5, 0.3663], ["Ga", 0.1667, 0.8333, 0.3663], ["Ga", 0.0, 0.0, 0.3663], ["Ga", 0.1667, 0.3333, 0.3663], ["Ga", 0.3333, 0.6667, 0.3663], ["Ga", 0.3333, 0.1667, 0.3663], ["Ga", 0.5, 0.5, 0.3663], ["Ga", 0.6667, 0.8333, 0.3663], ["Ga", 0.5, 0.0, 0.3663], ["Ga", 0.6667, 0.3333, 0.3663], ["Ga", 0.8333, 0.6667, 0.3663], ["Ga", 0.8333, 0.1667, 0.3663], ["N", 0.1667, 0.6667, 0.353], ["N", 0.3333, 1.0, 0.353], ["N", 0.1667, 0.1667, 0.353], ["N", 0.3333, 0.5, 0.353], ["N", 0.5, 0.8333, 0.353], ["N", 0.5, 0.3333, 0.353], ["N", 0.6667, 0.6667, 0.353], ["N", 0.8333, 1.0, 0.353], ["N", 0.6667, 0.1667, 0.353], ["N", 0.8333, 0.5, 0.353], ["N", 0.0, 0.8333, 0.353], ["N", 1.0, 0.3333, 0.353], ["H", 0.3333, 1.0, 0.3319], ["H", 0.1667, 0.1667, 0.3319], ["H", 0.3333, 0.5, 0.3319], ["H", 0.5, 0.8333, 0.3319], ["H", 0.6667, 0.6667, 0.3319], ["H", 0.6667, 0.1667, 0.3319], ["H", 0.8333, 0.5, 0.3319], ["H", 0.0, 0.8333, 0.3319], ["H", 1.0, 0.3333, 0.3319], ["Ga", 0.9979, 0.4966, 0.0053], ["Ga", 0.1636, 0.8383, 0.9988], ["Ga", 0.9985, 0.0012, 0.0018], ["Ga", 0.1682, 0.3363, 0.0012], ["Ga", 0.3385, 0.6705, 0.998], ["Ga", 0.3366, 0.1652, 1.0], ["Ga", 0.4875, 0.4935, 0.9972], ["Ga", 0.6703, 0.8369, 0.999], ["Ga", 0.4891, 0.9907, 0.9985], ["Ga", 0.6634, 0.3261, 0.0051], ["Ga", 0.8324, 0.664, 0.9977], ["Ga", 0.8299, 0.1716, 0.0026], ["N", 0.1656, 0.6685, 0.0106], ["N", 0.3283, 0.9961, 0.015], ["N", 0.1694, 0.1676, 0.013], ["N", 0.3326, 0.5051, 0.0137], ["N", 0.5037, 0.8335, 0.0131], ["N", 0.5009, 0.3356, 0.0131], ["N", 0.6627, 0.6618, 0.0099], ["N", 0.8344, 0.0061, 0.0141], ["N", 0.6545, 0.1568, 0.0144], ["N", 0.8302, 0.4962, 0.0134], ["N", 0.9938, 0.8288, 0.0134], ["N", 0.0019, 0.3341, 0.0151], ["Ga", 0.1691, 0.6693, 0.0535], ["Ga", 0.3332, 0.9997, 0.0541], ["Ga", 0.1676, 0.1666, 0.0537], ["Ga", 0.3341, 0.5017, 0.0537], ["Ga", 0.5009, 0.8339, 0.0533], ["Ga", 0.4985, 0.3338, 0.054], ["Ga", 0.6656, 0.6657, 0.0523], ["Ga", 0.8332, 0.0001, 0.0543], ["Ga", 0.6638, 0.1636, 0.0548], ["Ga", 0.8327, 0.5008, 0.0548], ["Ga", 0.9998, 0.8325, 0.0537], ["Ga", 0.001, 0.3326, 0.0552], ["N", 0.0, 0.5, 0.0671], ["N", 0.1667, 0.8333, 0.0671], ["N", 0.0, 0.0, 0.0671], ["N", 0.1667, 0.3333, 0.0671], ["N", 0.3333, 0.6667, 0.0671], ["N", 0.3333, 0.1667, 0.0671], ["N", 0.5, 0.5, 0.0671], ["N", 0.6667, 0.8333, 0.0671], ["N", 0.5, 0.0, 0.0671], ["N", 0.6667, 0.3333, 0.0671], ["N", 0.8333, 0.6667, 0.0671], ["N", 0.8333, 0.1667, 0.0671], ["Ga", 0.0, 0.5, 0.1077], ["Ga", 0.1667, 0.8333, 0.1077], ["Ga", 0.0, 0.0, 0.1077], ["Ga", 0.1667, 0.3333, 0.1077], ["Ga", 0.3333, 0.6667, 0.1077], ["Ga", 0.3333, 0.1667, 0.1077], ["Ga", 0.5, 0.5, 0.1077], ["Ga", 0.6667, 0.8333, 0.1077], ["Ga", 0.5, 0.0, 0.1077], ["Ga", 0.6667, 0.3333, 0.1077], ["Ga", 0.8333, 0.6667, 0.1077], ["Ga", 0.8333, 0.1667, 0.1077], ["N", 0.1667, 0.6667, 0.121], ["N", 0.3333, 1.0, 0.121], ["N", 0.1667, 0.1667, 0.121], ["N", 0.3333, 0.5, 0.121], ["N", 0.5, 0.8333, 0.121], ["N", 0.5, 0.3333, 0.121], ["N", 0.6667, 0.6667, 0.121], ["N", 0.8333, 1.0, 0.121], ["N", 0.6667, 0.1667, 0.121], ["N", 0.8333, 0.5, 0.121], ["N", 0.0, 0.8333, 0.121], ["N", 1.0, 0.3333, 0.121], ["Ga", 0.1667, 0.6667, 0.1615], ["Ga", 0.3333, 1.0, 0.1615], ["Ga", 0.1667, 0.1667, 0.1615], ["Ga", 0.3333, 0.5, 0.1615], ["Ga", 0.5, 0.8333, 0.1615], ["Ga", 0.5, 0.3333, 0.1615], ["Ga", 0.6667, 0.6667, 0.1615], ["Ga", 0.8333, 1.0, 0.1615], ["Ga", 0.6667, 0.1667, 0.1615], ["Ga", 0.8333, 0.5, 0.1615], ["Ga", 0.0, 0.8333, 0.1615], ["Ga", 1.0, 0.3333, 0.1615], ["N", 0.0, 0.5, 0.1748], ["N", 0.1667, 0.8333, 0.1748], ["N", 0.0, 0.0, 0.1748], ["N", 0.1667, 0.3333, 0.1748], ["N", 0.3333, 0.6667, 0.1748], ["N", 0.3333, 0.1667, 0.1748], ["N", 0.5, 0.5, 0.1748], ["N", 0.6667, 0.8333, 0.1748], ["N", 0.5, 0.0, 0.1748], ["N", 0.6667, 0.3333, 0.1748], ["N", 0.8333, 0.6667, 0.1748], ["N", 0.8333, 0.1667, 0.1748], ["Ga", 0.0, 0.5, 0.2154], ["Ga", 0.1667, 0.8333, 0.2154], ["Ga", 0.0, 0.0, 0.2154], ["Ga", 0.1667, 0.3333, 0.2154], ["Ga", 0.3333, 0.6667, 0.2154], ["Ga", 0.3333, 0.1667, 0.2154], ["Ga", 0.5, 0.5, 0.2154], ["Ga", 0.6667, 0.8333, 0.2154], ["Ga", 0.5, 0.0, 0.2154], ["Ga", 0.6667, 0.3333, 0.2154], ["Ga", 0.8333, 0.6667, 0.2154], ["Ga", 0.8333, 0.1667, 0.2154], ["N", 0.1667, 0.6667, 0.2286], ["N", 0.3333, 1.0, 0.2286], ["N", 0.1667, 0.1667, 0.2286], ["N", 0.3333, 0.5, 0.2286], ["N", 0.5, 0.8333, 0.2286], ["N", 0.5, 0.3333, 0.2286], ["N", 0.6667, 0.6667, 0.2286], ["N", 0.8333, 1.0, 0.2286], ["N", 0.6667, 0.1667, 0.2286], ["N", 0.8333, 0.5, 0.2286], ["N", 0.0, 0.8333, 0.2286], ["N", 1.0, 0.3333, 0.2286], ["H", 0.3333, 1.0, 0.2498], ["H", 0.1667, 0.1667, 0.2498], ["H", 0.3333, 0.5, 0.2498], ["H", 0.5, 0.8333, 0.2498], ["H", 0.6667, 0.6667, 0.2498], ["H", 0.6667, 0.1667, 0.2498], ["H", 0.8333, 0.5, 0.2498], ["H", 0.0, 0.8333, 0.2498], ["H", 1.0, 0.3333, 0.2498], ["B", 0.5613, 0.7001, 0.634], ["N", 0.4013, 0.4514, 0.6685], ["O", 0.0724, 0.1163, 0.7958], ["B", 0.9288, 0.4974, 0.6913], ["B", 0.332, 0.9732, 0.6264], ["B", 0.9556, 0.3137, 0.8728], ["B", 0.5241, 0.5966, 0.8873], ["O", 0.0006, 0.7944, 0.6755], ["O", 0.8541, 0.8292, 0.7081], ["O", 0.7945, 0.5997, 0.7189], ["B", 0.2112, 0.2163, 0.9033], ["B", 0.8322, 0.512, 0.7313], ["B", 0.4515, 0.5942, 0.7321], ["N", 0.1748, 0.9096, 0.9602], ["N", 0.5204, 0.7101, 0.6626], ["O", 0.0434, 0.6254, 0.6977], ["B", 0.8297, 0.1272, 0.6406], ["N", 0.3656, 0.1473, 0.8378], ["B", 0.8334, 0.212, 0.9455], ["O", 0.8821, 0.5096, 0.9237], ["B", 0.0728, 0.9419, 0.9565], ["O", 0.5029, 0.8281, 0.8163], ["O", 0.1452, 0.1502, 0.8417], ["B", 0.5556, 0.8384, 0.6776], ["N", 0.3797, 0.5162, 0.8783], ["N", 0.5937, 0.7438, 0.8937], ["N", 0.8164, 0.7662, 0.8744], ["O", 0.4308, 0.3021, 0.6355], ["O", 0.0247, 0.7409, 0.8748], ["O", 0.4, 0.6, 0.7061], ["N", 0.9753, 0.9757, 0.9612], ["O", 0.1608, 0.3955, 0.6591], ["O", 0.0195, 0.6741, 0.8275], ["O", 0.7219, 0.2499, 0.7797], ["O", 0.9656, 0.2178, 0.7692], ["O", 0.6175, 0.1763, 0.656], ["B", 0.2529, 0.9736, 0.711], ["O", 0.2181, 0.5403, 0.8466], ["B", 0.6318, 0.0677, 0.6647], ["O", 0.7654, 0.0846, 0.6652], ["O", 0.2188, 0.8564, 0.6964], ["O", 0.7209, 0.8887, 0.9626], ["B", 0.2809, 0.3629, 0.7434], ["B", 0.0196, 0.1305, 0.7712], ["O", 0.3758, 0.6997, 0.9607], ["O", 0.417, 0.4682, 0.7435], ["O", 0.384, 0.0534, 0.7215], ["B", 0.1327, 0.4092, 0.8364], ["O", 0.912, 0.736, 0.9172], ["B", 0.4963, 0.4429, 0.6474], ["O", 0.6887, 0.8386, 0.7859], ["O", 0.6542, 0.3124, 0.6159], ["N", 0.7713, 0.5724, 0.8372], ["B", 0.3196, 0.5923, 0.8666], ["B", 0.9926, 0.5119, 0.6429], ["O", 0.8222, 0.2602, 0.9706], ["B", 0.4176, 0.8238, 0.9476], ["N", 0.3071, 0.2527, 0.8799], ["B", 0.8501, 0.9881, 0.9547], ["O", 0.7804, 0.1872, 0.6212], ["B", 0.085, 0.7566, 0.6897], ["B", 0.7269, 0.3162, 0.8041], ["O", 0.6441, 0.4975, 0.6553], ["B", 0.8834, 0.5635, 0.8246], ["O", 0.5231, 0.938, 0.6689], ["B", 0.7438, 0.8295, 0.8893], ["B", 0.4998, 0.2608, 0.8289], ["O", 0.9019, 0.4496, 0.665], ["N", 0.5816, 0.9977, 0.7862], ["N", 0.0291, 0.9639, 0.6217], ["B", 0.1462, 0.1019, 0.7339], ["B", 0.4757, 0.7742, 0.8978], ["B", 0.9265, 0.8571, 0.6838], ["B", 0.8847, 0.6256, 0.9347], ["B", 0.9652, 0.0085, 0.6416], ["O", 0.8639, 0.6334, 0.9619], ["O", 0.3818, 0.1425, 0.9642], ["O", 0.6158, 0.6358, 0.8413], ["O", 0.1811, 0.3968, 0.7503], ["B", 0.3157, 0.1938, 0.6465], ["O", 0.3696, 0.9523, 0.8144], ["O", 0.4497, 0.9876, 0.6171], ["B", 0.2894, 0.3625, 0.9512], ["B", 0.8048, 0.7226, 0.7267], ["B", 0.9232, 0.7488, 0.8889], ["O", 0.6131, 0.2491, 0.8218], ["O", 0.9249, 0.4082, 0.8843], ["B", 0.3058, 0.9989, 0.832], ["B", 0.9121, 0.4702, 0.7773], ["O", 0.0267, 0.0589, 0.7488], ["O", 0.8748, 0.1131, 0.9437], ["B", 0.0754, 0.7724, 0.848], ["O", 0.6147, 0.8588, 0.7034], ["O", 0.5963, 0.1196, 0.7423], ["B", 0.4755, 0.0147, 0.7308], ["N", 0.8529, 0.4486, 0.806], ["B", 0.6648, 0.7655, 0.7616], ["O", 0.2577, 0.2339, 0.736], ["B", 0.474, 0.9319, 0.8073], ["B", 0.6868, 0.5762, 0.6319], ["B", 0.1267, 0.2051, 0.8177], ["O", 0.5488, 0.482, 0.8904], ["O", 0.3709, 0.7244, 0.8777], ["N", 0.2339, 0.5005, 0.6124], ["O", 0.8484, 0.4233, 0.7136], ["O", 0.0765, 0.0995, 0.9027], ["B", 0.6028, 0.8839, 0.7951], ["O", 0.999, 0.3308, 0.8457], ["B", 0.0552, 0.3558, 0.7629], ["B", 0.6338, 0.1202, 0.7692], ["O", 0.1719, 0.3466, 0.8161], ["B", 0.3318, 0.0038, 0.959], ["O", 0.4213, 0.4289, 0.9622], ["O", 0.9326, 0.1069, 0.6311], ["O", 0.4477, 0.8799, 0.731], ["O", 0.1891, 0.8588, 0.6175], ["B", 0.4419, 0.5861, 0.6796], ["N", 0.4216, 0.9444, 0.9612], ["O", 0.8549, 0.5222, 0.7591], ["O", 0.9507, 0.2056, 0.8867], ["O", 0.4617, 0.8395, 0.9201], ["N", 0.2784, 0.0502, 0.6411], ["O", 0.6302, 0.8194, 0.6192], ["O", 0.8097, 0.6492, 0.6193], ["O", 0.9397, 0.4799, 0.6174], ["O", 0.2165, 0.2136, 0.6598], ["B", 0.6226, 0.5184, 0.8326], ["O", 0.1815, 0.9062, 0.8438], ["O", 0.2712, 0.3041, 0.9249], ["N", 0.5378, 0.7251, 0.7457], ["O", 0.1515, 0.0072, 0.7165], ["B", 0.1444, 0.952, 0.6289], ["O", 0.811, 0.2667, 0.9222], ["O", 0.1719, 0.3466, 0.9638], ["B", 0.9511, 0.0889, 0.8954], ["B", 0.8715, 0.3965, 0.9108], ["O", 0.5096, 0.3916, 0.8276], ["N", 0.5447, 0.5634, 0.6229], ["B", 0.6825, 0.234, 0.6314], ["B", 0.751, 0.6772, 0.8518], ["O", 0.8234, 0.9664, 0.8967], ["B", 0.5344, 0.827, 0.7267], ["B", 0.1835, 0.4985, 0.6395], ["O", 0.0214, 0.4545, 0.7692], ["O", 0.136, 0.5885, 0.6473], ["B", 0.406, 0.4018, 0.8823], ["B", 0.271, 0.1832, 0.8534], ["O", 0.921, 0.955, 0.6673], ["B", 0.257, 0.354, 0.6634], ["O", 0.7658, 0.7395, 0.7528]]}, "structure_after_r2scan": {"lattice_angstrom": [[9.567, 5.524, 0.0], [-9.567, 5.524, 0.0], [0.0, 0.0, 48.236]], "sites_fractional": [["Ga", 0.9985, 0.5001, 0.5836], ["Ga", 0.1656, 0.8301, 0.5783], ["Ga", 0.0024, 0.9967, 0.5842], ["Ga", 0.1793, 0.3545, 0.584], ["Ga", 0.3212, 0.6441, 0.5834], ["Ga", 0.3374, 0.1745, 0.577], ["Ga", 0.5068, 0.5118, 0.5834], ["Ga", 0.6631, 0.8305, 0.5818], ["Ga", 0.4949, 0.9939, 0.5798], ["Ga", 0.6707, 0.334, 0.5792], ["Ga", 0.8324, 0.6651, 0.5817], ["Ga", 0.8319, 0.169, 0.5812], ["N", 0.1657, 0.6638, 0.5686], ["N", 0.3314, 0.0038, 0.567], ["N", 0.1669, 0.1735, 0.5711], ["N", 0.3454, 0.4999, 0.5652], ["N", 0.4906, 0.8239, 0.5693], ["N", 0.5045, 0.3406, 0.5688], ["N", 0.6715, 0.6713, 0.5675], ["N", 0.8351, 0.0008, 0.5706], ["N", 0.6633, 0.1605, 0.5673], ["N", 0.8354, 0.5012, 0.5675], ["N", 0.9994, 0.8319, 0.568], ["N", 0.0002, 0.3336, 0.5696], ["Ga", 0.1667, 0.6649, 0.528], ["Ga", 0.3334, 0.0002, 0.5266], ["Ga", 0.1652, 0.1684, 0.5286], ["Ga", 0.3354, 0.5003, 0.5268], ["Ga", 0.4979, 0.8302, 0.5285], ["Ga", 0.5016, 0.3368, 0.5277], ["Ga", 0.6668, 0.6667, 0.5279], ["Ga", 0.8333, 0.9997, 0.5289], ["Ga", 0.6665, 0.1657, 0.5273], ["Ga", 0.8348, 0.5013, 0.5278], ["Ga", 0.9986, 0.8325, 0.5278], ["Ga", 0.0004, 0.334, 0.5287], ["N", 0.0, 0.5, 0.5146], ["N", 0.1667, 0.8333, 0.5146], ["N", 0.0, 0.0, 0.5146], ["N", 0.1667, 0.3333, 0.5146], ["N", 0.3333, 0.6667, 0.5146], ["N", 0.3333, 0.1667, 0.5146], ["N", 0.5, 0.5, 0.5146], ["N", 0.6667, 0.8333, 0.5146], ["N", 0.5, 0.0, 0.5146], ["N", 0.6667, 0.3333, 0.5146], ["N", 0.8333, 0.6667, 0.5146], ["N", 0.8333, 0.1667, 0.5146], ["Ga", 0.0, 0.5, 0.474], ["Ga", 0.1667, 0.8333, 0.474], ["Ga", 0.0, 0.0, 0.474], ["Ga", 0.1667, 0.3333, 0.474], ["Ga", 0.3333, 0.6667, 0.474], ["Ga", 0.3333, 0.1667, 0.474], ["Ga", 0.5, 0.5, 0.474], ["Ga", 0.6667, 0.8333, 0.474], ["Ga", 0.5, 0.0, 0.474], ["Ga", 0.6667, 0.3333, 0.474], ["Ga", 0.8333, 0.6667, 0.474], ["Ga", 0.8333, 0.1667, 0.474], ["N", 0.1667, 0.6667, 0.4607], ["N", 0.3333, 1.0, 0.4607], ["N", 0.1667, 0.1667, 0.4607], ["N", 0.3333, 0.5, 0.4607], ["N", 0.5, 0.8333, 0.4607], ["N", 0.5, 0.3333, 0.4607], ["N", 0.6667, 0.6667, 0.4607], ["N", 0.8333, 1.0, 0.4607], ["N", 0.6667, 0.1667, 0.4607], ["N", 0.8333, 0.5, 0.4607], ["N", 0.0, 0.8333, 0.4607], ["N", 1.0, 0.3333, 0.4607], ["Ga", 0.1667, 0.6667, 0.4201], ["Ga", 0.3333, 1.0, 0.4201], ["Ga", 0.1667, 0.1667, 0.4201], ["Ga", 0.3333, 0.5, 0.4201], ["Ga", 0.5, 0.8333, 0.4201], ["Ga", 0.5, 0.3333, 0.4201], ["Ga", 0.6667, 0.6667, 0.4201], ["Ga", 0.8333, 1.0, 0.4201], ["Ga", 0.6667, 0.1667, 0.4201], ["Ga", 0.8333, 0.5, 0.4201], ["Ga", 0.0, 0.8333, 0.4201], ["Ga", 1.0, 0.3333, 0.4201], ["N", 0.0, 0.5, 0.4069], ["N", 0.1667, 0.8333, 0.4069], ["N", 0.0, 0.0, 0.4069], ["N", 0.1667, 0.3333, 0.4069], ["N", 0.3333, 0.6667, 0.4069], ["N", 0.3333, 0.1667, 0.4069], ["N", 0.5, 0.5, 0.4069], ["N", 0.6667, 0.8333, 0.4069], ["N", 0.5, 0.0, 0.4069], ["N", 0.6667, 0.3333, 0.4069], ["N", 0.8333, 0.6667, 0.4069], ["N", 0.8333, 0.1667, 0.4069], ["Ga", 0.0, 0.5, 0.3663], ["Ga", 0.1667, 0.8333, 0.3663], ["Ga", 0.0, 0.0, 0.3663], ["Ga", 0.1667, 0.3333, 0.3663], ["Ga", 0.3333, 0.6667, 0.3663], ["Ga", 0.3333, 0.1667, 0.3663], ["Ga", 0.5, 0.5, 0.3663], ["Ga", 0.6667, 0.8333, 0.3663], ["Ga", 0.5, 0.0, 0.3663], ["Ga", 0.6667, 0.3333, 0.3663], ["Ga", 0.8333, 0.6667, 0.3663], ["Ga", 0.8333, 0.1667, 0.3663], ["N", 0.1667, 0.6667, 0.353], ["N", 0.3333, 1.0, 0.353], ["N", 0.1667, 0.1667, 0.353], ["N", 0.3333, 0.5, 0.353], ["N", 0.5, 0.8333, 0.353], ["N", 0.5, 0.3333, 0.353], ["N", 0.6667, 0.6667, 0.353], ["N", 0.8333, 1.0, 0.353], ["N", 0.6667, 0.1667, 0.353], ["N", 0.8333, 0.5, 0.353], ["N", 0.0, 0.8333, 0.353], ["N", 1.0, 0.3333, 0.353], ["H", 0.3333, 1.0, 0.3319], ["H", 0.1667, 0.1667, 0.3319], ["H", 0.3333, 0.5, 0.3319], ["H", 0.5, 0.8333, 0.3319], ["H", 0.6667, 0.6667, 0.3319], ["H", 0.6667, 0.1667, 0.3319], ["H", 0.8333, 0.5, 0.3319], ["H", 0.0, 0.8333, 0.3319], ["H", 1.0, 0.3333, 0.3319], ["Ga", 0.9828, 0.4909, 0.9981], ["Ga", 0.1622, 0.8379, 0.9979], ["Ga", 0.0008, 0.005, 0.003], ["Ga", 0.1685, 0.3405, 0.0017], ["Ga", 0.3342, 0.6698, 0.9977], ["Ga", 0.3385, 0.1674, 0.0006], ["Ga", 0.489, 0.4948, 0.998], ["Ga", 0.6693, 0.8362, 0.9995], ["Ga", 0.4883, 0.9909, 0.999], ["Ga", 0.6666, 0.3271, 0.0037], ["Ga", 0.8391, 0.6633, 0.9996], ["Ga", 0.8333, 0.1696, 0.0024], ["N", 0.1592, 0.6643, 0.0093], ["N", 0.3277, 0.9961, 0.0151], ["N", 0.1719, 0.1717, 0.0132], ["N", 0.3345, 0.5079, 0.0141], ["N", 0.502, 0.8328, 0.0132], ["N", 0.5032, 0.3363, 0.0132], ["N", 0.6664, 0.6627, 0.0097], ["N", 0.8338, 0.0025, 0.0152], ["N", 0.6581, 0.1567, 0.0133], ["N", 0.8267, 0.4956, 0.0151], ["N", 0.9967, 0.8335, 0.0137], ["N", 0.0009, 0.3357, 0.0144], ["Ga", 0.1659, 0.6665, 0.0519], ["Ga", 0.3326, 0.9991, 0.0542], ["Ga", 0.1682, 0.1678, 0.0538], ["Ga", 0.3341, 0.5022, 0.0538], ["Ga", 0.5001, 0.8334, 0.0533], ["Ga", 0.5, 0.3342, 0.0539], ["Ga", 0.6664, 0.6656, 0.0524], ["Ga", 0.833, 0.9999, 0.0547], ["Ga", 0.6644, 0.1638, 0.0542], ["Ga", 0.8335, 0.5, 0.0548], ["Ga", 0.0004, 0.833, 0.0539], ["Ga", 0.0009, 0.3345, 0.0543], ["N", 0.0, 0.5, 0.0671], ["N", 0.1667, 0.8333, 0.0671], ["N", 0.0, 0.0, 0.0671], ["N", 0.1667, 0.3333, 0.0671], ["N", 0.3333, 0.6667, 0.0671], ["N", 0.3333, 0.1667, 0.0671], ["N", 0.5, 0.5, 0.0671], ["N", 0.6667, 0.8333, 0.0671], ["N", 0.5, 0.0, 0.0671], ["N", 0.6667, 0.3333, 0.0671], ["N", 0.8333, 0.6667, 0.0671], ["N", 0.8333, 0.1667, 0.0671], ["Ga", 0.0, 0.5, 0.1077], ["Ga", 0.1667, 0.8333, 0.1077], ["Ga", 0.0, 0.0, 0.1077], ["Ga", 0.1667, 0.3333, 0.1077], ["Ga", 0.3333, 0.6667, 0.1077], ["Ga", 0.3333, 0.1667, 0.1077], ["Ga", 0.5, 0.5, 0.1077], ["Ga", 0.6667, 0.8333, 0.1077], ["Ga", 0.5, 0.0, 0.1077], ["Ga", 0.6667, 0.3333, 0.1077], ["Ga", 0.8333, 0.6667, 0.1077], ["Ga", 0.8333, 0.1667, 0.1077], ["N", 0.1667, 0.6667, 0.121], ["N", 0.3333, 1.0, 0.121], ["N", 0.1667, 0.1667, 0.121], ["N", 0.3333, 0.5, 0.121], ["N", 0.5, 0.8333, 0.121], ["N", 0.5, 0.3333, 0.121], ["N", 0.6667, 0.6667, 0.121], ["N", 0.8333, 1.0, 0.121], ["N", 0.6667, 0.1667, 0.121], ["N", 0.8333, 0.5, 0.121], ["N", 0.0, 0.8333, 0.121], ["N", 1.0, 0.3333, 0.121], ["Ga", 0.1667, 0.6667, 0.1615], ["Ga", 0.3333, 1.0, 0.1615], ["Ga", 0.1667, 0.1667, 0.1615], ["Ga", 0.3333, 0.5, 0.1615], ["Ga", 0.5, 0.8333, 0.1615], ["Ga", 0.5, 0.3333, 0.1615], ["Ga", 0.6667, 0.6667, 0.1615], ["Ga", 0.8333, 1.0, 0.1615], ["Ga", 0.6667, 0.1667, 0.1615], ["Ga", 0.8333, 0.5, 0.1615], ["Ga", 0.0, 0.8333, 0.1615], ["Ga", 1.0, 0.3333, 0.1615], ["N", 0.0, 0.5, 0.1748], ["N", 0.1667, 0.8333, 0.1748], ["N", 0.0, 0.0, 0.1748], ["N", 0.1667, 0.3333, 0.1748], ["N", 0.3333, 0.6667, 0.1748], ["N", 0.3333, 0.1667, 0.1748], ["N", 0.5, 0.5, 0.1748], ["N", 0.6667, 0.8333, 0.1748], ["N", 0.5, 0.0, 0.1748], ["N", 0.6667, 0.3333, 0.1748], ["N", 0.8333, 0.6667, 0.1748], ["N", 0.8333, 0.1667, 0.1748], ["Ga", 0.0, 0.5, 0.2154], ["Ga", 0.1667, 0.8333, 0.2154], ["Ga", 0.0, 0.0, 0.2154], ["Ga", 0.1667, 0.3333, 0.2154], ["Ga", 0.3333, 0.6667, 0.2154], ["Ga", 0.3333, 0.1667, 0.2154], ["Ga", 0.5, 0.5, 0.2154], ["Ga", 0.6667, 0.8333, 0.2154], ["Ga", 0.5, 0.0, 0.2154], ["Ga", 0.6667, 0.3333, 0.2154], ["Ga", 0.8333, 0.6667, 0.2154], ["Ga", 0.8333, 0.1667, 0.2154], ["N", 0.1667, 0.6667, 0.2286], ["N", 0.3333, 1.0, 0.2286], ["N", 0.1667, 0.1667, 0.2286], ["N", 0.3333, 0.5, 0.2286], ["N", 0.5, 0.8333, 0.2286], ["N", 0.5, 0.3333, 0.2286], ["N", 0.6667, 0.6667, 0.2286], ["N", 0.8333, 1.0, 0.2286], ["N", 0.6667, 0.1667, 0.2286], ["N", 0.8333, 0.5, 0.2286], ["N", 0.0, 0.8333, 0.2286], ["N", 1.0, 0.3333, 0.2286], ["H", 0.3333, 1.0, 0.2498], ["H", 0.1667, 0.1667, 0.2498], ["H", 0.3333, 0.5, 0.2498], ["H", 0.5, 0.8333, 0.2498], ["H", 0.6667, 0.6667, 0.2498], ["H", 0.6667, 0.1667, 0.2498], ["H", 0.8333, 0.5, 0.2498], ["H", 0.0, 0.8333, 0.2498], ["H", 1.0, 0.3333, 0.2498], ["B", 0.5657, 0.7018, 0.6342], ["N", 0.4037, 0.4518, 0.6683], ["O", 0.0844, 0.1216, 0.8018], ["B", 0.9829, 0.5328, 0.694], ["B", 0.3366, 0.9734, 0.6261], ["B", 0.0074, 0.315, 0.8758], ["B", 0.5539, 0.6008, 0.8947], ["O", 0.0429, 0.831, 0.6783], ["O", 0.8751, 0.8412, 0.7093], ["O", 0.8716, 0.636, 0.7222], ["B", 0.2327, 0.2216, 0.9051], ["B", 0.8985, 0.544, 0.7362], ["B", 0.4752, 0.599, 0.732], ["N", 0.1781, 0.9266, 0.9603], ["N", 0.5249, 0.7103, 0.6627], ["O", 0.0995, 0.6631, 0.6967], ["B", 0.8346, 0.1283, 0.6407], ["N", 0.4265, 0.1585, 0.8469], ["B", 0.8536, 0.2551, 0.9526], ["O", 0.9749, 0.5366, 0.9275], ["B", 0.0792, 0.9631, 0.9564], ["O", 0.592, 0.8514, 0.8222], ["O", 0.2015, 0.1483, 0.8428], ["B", 0.5613, 0.8394, 0.6775], ["N", 0.4128, 0.5229, 0.8842], ["N", 0.6229, 0.7477, 0.9012], ["N", 0.8508, 0.7806, 0.8822], ["O", 0.4319, 0.3039, 0.6345], ["O", 0.0648, 0.7624, 0.8825], ["O", 0.4144, 0.6006, 0.7068], ["N", 0.9831, 0.0, 0.9618], ["O", 0.1628, 0.3911, 0.6581], ["O", 0.0662, 0.6988, 0.8351], ["O", 0.7519, 0.2752, 0.787], ["O", 0.0004, 0.2499, 0.7769], ["O", 0.6239, 0.1793, 0.6563], ["B", 0.2803, 0.9922, 0.7208], ["O", 0.2697, 0.5518, 0.8486], ["B", 0.6383, 0.0698, 0.6649], ["O", 0.773, 0.0892, 0.6655], ["O", 0.2597, 0.8976, 0.7008], ["O", 0.7252, 0.8818, 0.9628], ["B", 0.3107, 0.3738, 0.7491], ["B", 0.038, 0.1496, 0.7778], ["O", 0.3765, 0.7055, 0.9606], ["O", 0.445, 0.4743, 0.7437], ["O", 0.4046, 0.064, 0.7343], ["B", 0.1904, 0.4179, 0.8395], ["O", 0.9329, 0.726, 0.9239], ["B", 0.4983, 0.4438, 0.647], ["O", 0.7307, 0.8778, 0.7805], ["O", 0.661, 0.3156, 0.6161], ["N", 0.8169, 0.5903, 0.8453], ["B", 0.3606, 0.601, 0.8705], ["B", 0.011, 0.5253, 0.6447], ["O", 0.841, 0.3343, 0.973], ["B", 0.4265, 0.8334, 0.9484], ["N", 0.3381, 0.2608, 0.8841], ["B", 0.8483, 0.9958, 0.9582], ["O", 0.7834, 0.1871, 0.6213], ["B", 0.13, 0.7949, 0.692], ["B", 0.7757, 0.3422, 0.8119], ["O", 0.6458, 0.4958, 0.6552], ["B", 0.9308, 0.5877, 0.8319], ["O", 0.5302, 0.9395, 0.6683], ["B", 0.772, 0.8332, 0.898], ["B", 0.5581, 0.2752, 0.8386], ["O", 0.9311, 0.478, 0.6687], ["N", 0.6183, 0.0218, 0.7954], ["N", 0.0337, 0.964, 0.622], ["B", 0.1631, 0.11, 0.7432], ["B", 0.5075, 0.7829, 0.9024], ["B", 0.952, 0.8763, 0.6855], ["B", 0.9442, 0.63, 0.94], ["B", 0.9728, 0.0117, 0.6419], ["O", 0.9271, 0.6282, 0.9681], ["O", 0.3908, 0.1529, 0.965], ["O", 0.6537, 0.6443, 0.8487], ["O", 0.2196, 0.418, 0.7567], ["B", 0.3198, 0.1942, 0.6463], ["O", 0.4635, 0.9595, 0.8392], ["O", 0.4539, 0.9861, 0.617], ["B", 0.2913, 0.3748, 0.952], ["B", 0.8441, 0.7391, 0.7286], ["B", 0.9557, 0.7578, 0.8959], ["O", 0.6782, 0.2741, 0.8329], ["O", 0.0022, 0.4231, 0.8886], ["B", 0.3779, 0.0103, 0.8458], ["B", 0.9596, 0.5006, 0.7838], ["O", 0.038, 0.079, 0.7545], ["O", 0.8504, 0.132, 0.9625], ["B", 0.1247, 0.7923, 0.8564], ["O", 0.6231, 0.8631, 0.7028], ["O", 0.6271, 0.1328, 0.7508], ["B", 0.5051, 0.03, 0.7395], ["N", 0.9003, 0.4763, 0.8123], ["B", 0.6921, 0.7795, 0.7601], ["O", 0.2799, 0.2384, 0.7461], ["B", 0.551, 0.9531, 0.8213], ["B", 0.6893, 0.5755, 0.6322], ["B", 0.1702, 0.2095, 0.8218], ["O", 0.578, 0.486, 0.8982], ["O", 0.4082, 0.7323, 0.8815], ["N", 0.238, 0.4979, 0.6118], ["O", 0.926, 0.4627, 0.7187], ["O", 0.1024, 0.0973, 0.9046], ["B", 0.6535, 0.9116, 0.7969], ["O", 0.0583, 0.3313, 0.8495], ["B", 0.0969, 0.3845, 0.7698], ["B", 0.6646, 0.1425, 0.7779], ["O", 0.2328, 0.3547, 0.8203], ["B", 0.3367, 0.0143, 0.9592], ["O", 0.423, 0.4372, 0.9628], ["O", 0.9355, 0.106, 0.6306], ["O", 0.4832, 0.8993, 0.7354], ["O", 0.1926, 0.8571, 0.6175], ["B", 0.4481, 0.5862, 0.6799], ["N", 0.4222, 0.9503, 0.9616], ["O", 0.8998, 0.5443, 0.7643], ["O", 0.962, 0.1891, 0.8879], ["O", 0.4918, 0.8575, 0.9228], ["N", 0.2841, 0.0524, 0.64], ["O", 0.6362, 0.8213, 0.6194], ["O", 0.8118, 0.6488, 0.6194], ["O", 0.9498, 0.4856, 0.6198], ["O", 0.2223, 0.2124, 0.6605], ["B", 0.6675, 0.5303, 0.8405], ["O", 0.2431, 0.9186, 0.8532], ["O", 0.2695, 0.3127, 0.9262], ["N", 0.563, 0.7307, 0.745], ["O", 0.1695, 0.0089, 0.7281], ["B", 0.1489, 0.9511, 0.6291], ["O", 0.866, 0.2861, 0.9255], ["O", 0.1744, 0.3629, 0.9644], ["B", 0.9747, 0.0851, 0.8996], ["B", 0.9462, 0.4178, 0.9142], ["O", 0.5574, 0.401, 0.8362], ["N", 0.5477, 0.5644, 0.6229], ["B", 0.6872, 0.2352, 0.6316], ["B", 0.7891, 0.6913, 0.8593], ["O", 0.85, 0.969, 0.908], ["B", 0.5566, 0.8366, 0.7278], ["B", 0.1921, 0.498, 0.6391], ["O", 0.0725, 0.4894, 0.7763], ["O", 0.1557, 0.5958, 0.6472], ["B", 0.4386, 0.409, 0.8883], ["B", 0.3206, 0.1907, 0.8579], ["O", 0.9344, 0.9644, 0.6681], ["B", 0.2605, 0.3527, 0.6634], ["O", 0.7852, 0.7383, 0.7533]]}, "definitions": "The barrier for holes is the channel's valence edge less the insulator's, and that for electrons is the insulator's conduction edge less the channel's. By our own rule, the glass's valence edge passes over one filled level for every 20 anions, which in oxides usually puts it 0.2 to 0.7 eV under the highest, and with nitrogen can put it further. Its conduction edge passes over up to as many empty levels that are spread over fewer than ten atoms.", "run_times": ["r²SCAN and HSE06 on the channel's crystal (4 atoms): 11 s on 16 vCPUs (Intel Xeon).", "melt, quench and vibrations of the glass with PET-MAD, 6 runs (137 atoms): 1,628 to 3,449 s each on 4 vCPUs (AMD EPYC, Intel Xeon).", "r²SCAN relaxation of the glass in the DFT code, 6 runs (137 atoms): 357 to 791 s each on 16 vCPUs (AMD EPYC, Intel Xeon).", "levels of the glass in the DFT code, once with HSE06 and twice with dielectric-dependent PBE0, 6 runs (137 atoms): 206 to 301 s each on 16 vCPUs (AMD EPYC).", "melt and quench of the insulator on the channel with PET-MAD, 10 runs (318 atoms): 726 to 1,515 s each on 16 vCPUs (AMD EPYC, Intel Xeon).", "r²SCAN relaxation of the stack in the DFT code, 10 runs (408 atoms): 439 to 1,673 s each on 16 vCPUs (AMD EPYC, Intel Xeon)."]}